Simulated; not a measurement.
{"series": "surface segregation, as the strain changes (dopant: Sb; crystal: Ge; face: (001)-2×1; cover: none; in a cell of four dimers)", "what_changes": "the strain", "about": "These values are gathered from the members' own records, and the series may have further members that aren't given here. A pair of members is compared in the methods that have both. The methods disagree on it if two put it in opposite orders, each by more than any stated margin, and it's otherwise too close to tell if one is within that margin. Signs are counted likewise. A percentage is null where the mean size is within the margin. Agreement between methods doesn't show that they're right.", "quantities": [{"quantity": "the segregation energy from a deep layer to the lowest site in the outermost layer of the atoms that it replaces, with any cover left in place, in eV", "methods_and_checks": ["Plane-wave PAW DFT on slabs in the DFT code, with no zero-point terms. The structures were relaxed with r²SCAN+rVV10, and any other method is a single point on those. This sort of step missed our check against measurements. Against 6 measured segregation enthalpies on Si(001) and Ge(001), r²SCAN+rVV10 was off by 0.29 eV on average (53% of their mean size), and too low in 4. On the same structures the error was 0.30 eV (53%) in HSE06-D3(BJ), 0.26 eV (47%) in rev-vdW-DF2, 0.28 eV (51%) in RPBE. Of 9 differences over 0.3 eV between those cases, r²SCAN+rVV10 had the right sign in 8, and was off by 0.39 eV (72%) on average. The references are all one laboratory's, from growth that may not have reached equilibrium, and no compound was checked. RPBE has no dispersion term, so can put a state that dispersion binds, as it does a large adsorbed molecule, far too high. The methods' agreement is therefore also counted without it. "], "members": [{"member": "strained by −3.0% in its plane", "note": "Its own record lists a doubt. On a finer k-mesh, r²SCAN+rVV10 gives -1.68 eV. Its deep reference's carrier is trapped far from the dopant, so the value depends on that depth. The program warned of one of its states in rev-vdW-DF2.", "r²SCAN+rVV10": -1.78, "HSE06-D3(BJ)": -1.51, "rev-vdW-DF2": -1.83, "RPBE": -1.87}, {"member": "none", "note": "Its own record lists a doubt.", "r²SCAN+rVV10": -1.24, "HSE06-D3(BJ)": -1.17, "rev-vdW-DF2": -0.95, "RPBE": -1.03}], "agreement": {"margin": 0.03, "all methods but RPBE": {"on_each_member's_sign": {"agree": 2, "disagree": 0}, "on_each_pair's_order": {"agree": 1, "disagree": 0}}, "all methods": {"on_each_member's_sign": {"agree": 2, "disagree": 0}, "on_each_pair's_order": {"agree": 1, "disagree": 0}}, "HSE06-D3(BJ) against r²SCAN+rVV10": {"on_each_member's_sign": {"agree": 2, "disagree": 0}, "on_each_pair's_order": {"agree": 1, "disagree": 0}, "mean_difference": 0.17, "mean_absolute_difference_as_percent_of_the_mean_size": 11.3, "mean_absolute_difference_in_changes_between_members_as_percent_of_their_mean_size": 37.0}, "rev-vdW-DF2 against r²SCAN+rVV10": {"on_each_member's_sign": {"agree": 2, "disagree": 0}, "on_each_pair's_order": {"agree": 1, "disagree": 0}, "mean_difference": 0.12, "mean_absolute_difference_as_percent_of_the_mean_size": 11.3, "mean_absolute_difference_in_changes_between_members_as_percent_of_their_mean_size": 63.0}, "RPBE against r²SCAN+rVV10": {"on_each_member's_sign": {"agree": 2, "disagree": 0}, "on_each_pair's_order": {"agree": 1, "disagree": 0}, "mean_difference": 0.06, "mean_absolute_difference_as_percent_of_the_mean_size": 9.9, "mean_absolute_difference_in_changes_between_members_as_percent_of_their_mean_size": 55.6}}}, {"quantity": "the segregation energy from a deep layer to the lowest site in the second outermost layer of the atoms that it replaces, with any cover left in place, in eV", "methods_and_checks": ["Plane-wave PAW DFT on slabs in the DFT code, with no zero-point terms. The structures were relaxed with r²SCAN+rVV10, and any other method is a single point on those. This sort of step missed our check against measurements. Against 6 measured segregation enthalpies on Si(001) and Ge(001), r²SCAN+rVV10 was off by 0.29 eV on average (53% of their mean size), and too low in 4. On the same structures the error was 0.30 eV (53%) in HSE06-D3(BJ), 0.26 eV (47%) in rev-vdW-DF2, 0.28 eV (51%) in RPBE. Of 9 differences over 0.3 eV between those cases, r²SCAN+rVV10 had the right sign in 8, and was off by 0.39 eV (72%) on average. The references are all one laboratory's, from growth that may not have reached equilibrium, and no compound was checked. RPBE has no dispersion term, so can put a state that dispersion binds, as it does a large adsorbed molecule, far too high. The methods' agreement is therefore also counted without it. "], "members": [{"member": "strained by −3.0% in its plane", "note": "Its own record lists a doubt. On a finer k-mesh, r²SCAN+rVV10 gives -0.75 eV. Its deep reference's carrier is trapped far from the dopant, so the value depends on that depth. The program warned of one of its states in rev-vdW-DF2.", "r²SCAN+rVV10": -0.86, "HSE06-D3(BJ)": -0.67, "rev-vdW-DF2": -1.08, "RPBE": -1.12}, {"member": "none", "note": "Its own record lists a doubt.", "r²SCAN+rVV10": -0.61, "HSE06-D3(BJ)": -0.63, "rev-vdW-DF2": -0.44, "RPBE": -0.53}], "agreement": {"margin": 0.03, "all methods but RPBE": {"on_each_member's_sign": {"agree": 2, "disagree": 0}, "on_each_pair's_order": {"agree": 1, "disagree": 0}}, "all methods": {"on_each_member's_sign": {"agree": 2, "disagree": 0}, "on_each_pair's_order": {"agree": 1, "disagree": 0}}, "HSE06-D3(BJ) against r²SCAN+rVV10": {"on_each_member's_sign": {"agree": 2, "disagree": 0}, "on_each_pair's_order": {"agree": 1, "disagree": 0}, "mean_difference": 0.085, "mean_absolute_difference_as_percent_of_the_mean_size": 14.3, "mean_absolute_difference_in_changes_between_members_as_percent_of_their_mean_size": 84.0}, "rev-vdW-DF2 against r²SCAN+rVV10": {"on_each_member's_sign": {"agree": 2, "disagree": 0}, "on_each_pair's_order": {"agree": 1, "disagree": 0}, "mean_difference": -0.025, "mean_absolute_difference_as_percent_of_the_mean_size": 26.5, "mean_absolute_difference_in_changes_between_members_as_percent_of_their_mean_size": 156.0}, "RPBE against r²SCAN+rVV10": {"on_each_member's_sign": {"agree": 2, "disagree": 0}, "on_each_pair's_order": {"agree": 1, "disagree": 0}, "mean_difference": -0.09, "mean_absolute_difference_as_percent_of_the_mean_size": 23.1, "mean_absolute_difference_in_changes_between_members_as_percent_of_their_mean_size": 136.0}}}]}